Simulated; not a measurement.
{"material": "amorphous Al₅₇Si₂₃Mg₂₀ oxide", "nominal_atomic_percent": {"Al": 22.66, "Mg": 7.95, "O": 60.24, "Si": 9.15}, "how_its_cells_were_made": "The learned potential PET-MAD-S 1.6 cooled 6 melts of about 98 atoms (starting temperature 3600 to 4500 K) at 80 to 98 K/ps, with its pressure corrected to DFT's, to 45% of their starting temperature, and then to 300 K in a few ps. VASP, in r²SCAN+rVV10 without spin, then relaxed each glass's atoms and volume at 0 K. Springs kept the hot anions from pairing. So fast a quench leaves more disorder than a real glass has, and the composition may really crystallise or unmix.", "cell": "Number 3 of 6. One cell's values scatter about the glass's.", "atoms_in_the_cell": {"Al": 24, "Mg": 8, "O": 62, "Si": 9}, "structure": {"method": "A learned potential's quench, last relaxed in r²SCAN+rVV10 by our DFT code.", "cubic_cell_side_angstrom": 10.736, "positions_angstrom": {"Al": [[9.74, 3.76, 5.86], [2.8, 2.86, 1.27], [10.21, 7.01, 10.15], [9.21, 8.23, 4.61], [8.87, 5.47, 3.36], [3.85, 5.77, 5.07], [8.98, 0.37, 9.45], [10.4, 2.8, 8.13], [2.99, 6.63, 8.14], [5.83, 6.05, 9.22], [8.09, 2.43, 4.24], [7.21, 1.87, 7.31], [5.94, 2.19, 2.43], [7.62, 8.63, 10.24], [8.82, 2.6, 0.94], [5.14, 2.98, 8.63], [5.51, 3.49, 5.43], [6.83, 6.33, 6.25], [7.61, 9.34, 7.15], [5.55, 9.72, 1.1], [3.31, 0.47, 10.21], [2.35, 10.37, 4.43], [0.48, 1.16, 0.86], [4.92, 8.78, 9.49]], "Mg": [[1.5, 5.43, 2.1], [8.02, 0.01, 1.98], [7.23, 7.32, 2.02], [4.65, 8.34, 5.99], [6.27, 1.29, 10.45], [3.95, 5.88, 0.34], [10.66, 8.09, 7.02], [10.13, 0.57, 6.37]], "O": [[4.42, 7.28, 4.24], [5.76, 5.24, 5.41], [2.98, 9.83, 5.99], [6.15, 10.03, 10.08], [6.39, 7.74, 9.34], [10.51, 2.68, 1.05], [2.94, 9.21, 3.25], [7.08, 0.2, 6.88], [8.57, 6.03, 6.13], [2.59, 4.33, 0.31], [9.03, 9.0, 6.18], [6.52, 8.05, 6.46], [2.27, 10.41, 8.89], [8.69, 7.33, 0.16], [3.08, 6.71, 1.91], [0.19, 9.96, 7.69], [10.63, 5.83, 3.17], [0.23, 5.02, 5.75], [7.5, 5.26, 2.25], [0.53, 8.43, 9.98], [7.16, 5.69, 8.03], [6.78, 2.36, 8.94], [8.02, 2.83, 6.04], [0.43, 5.64, 0.08], [2.23, 1.31, 0.63], [6.25, 2.56, 4.13], [3.93, 9.69, 0.1], [9.43, 4.22, 7.79], [3.88, 6.54, 6.67], [4.32, 1.77, 9.72], [4.12, 2.54, 2.45], [0.61, 10.39, 4.76], [1.96, 8.08, 7.7], [6.04, 3.25, 1.02], [9.1, 9.56, 3.44], [0.1, 7.56, 5.08], [10.71, 0.23, 10.12], [8.22, 7.07, 3.77], [8.29, 4.05, 0.11], [2.77, 1.34, 4.32], [4.8, 4.64, 8.98], [7.32, 9.12, 1.24], [0.08, 2.44, 6.48], [1.9, 5.43, 8.67], [0.79, 3.19, 9.38], [9.77, 6.78, 8.4], [7.95, 2.06, 2.45], [9.31, 1.12, 4.5], [4.06, 7.09, 9.5], [8.45, 9.52, 8.9], [9.2, 1.48, 8.17], [2.21, 5.96, 4.34], [9.06, 3.93, 4.16], [5.16, 8.25, 2.02], [6.02, 5.77, 0.28], [5.41, 2.62, 6.9], [5.9, 0.57, 1.75], [4.34, 9.24, 7.9], [8.3, 1.02, 0.18], [10.73, 0.26, 2.22], [3.81, 3.84, 4.78], [1.96, 3.48, 2.77]], "Si": [[8.79, 5.68, 7.71], [10.18, 0.02, 3.7], [0.68, 9.8, 9.2], [2.79, 9.47, 7.54], [3.79, 7.87, 2.84], [1.34, 4.61, 9.9], [3.08, 2.78, 3.75], [6.98, 4.57, 0.86], [0.65, 6.08, 4.65]]}}, "density": {"method": "The volume that VASP's r²SCAN+rVV10 gave after the learned potential's quench.", "known_error": "It was 4% from the measured density (root mean square) in 45 oxide glasses and dense films.", "g_per_cm3": 2.8}, "thermal_conductivity": {"method": "Calculated by the harmonic theory of Allen and Feldman, in r²SCAN+rVV10 without spin, by our plane-wave PAW DFT code. That relaxed the cell's atoms again at its volume, to 0.003 eV/Å, and found its force constants by perturbation theory, at 500 eV and Γ. They were interpolated to 4×4×4 wavevectors, with the long-ranged forces of the Born charges. A mode's diffusivity sums its couplings to the others by the heat flux, and we gave that sum's delta function a Gaussian's standard deviation of 1.4 meV, which is four spacings of the lower half of the modes. The modes have Bose–Einstein statistics, and the structure is frozen at every temperature. Anharmonicity, the long free paths of sound waves, any electrons' heat and a film's interfaces are left out.", "known_error": "It usually reads low, and it failed its check on films. For about 55 bulk oxide glasses at room temperature, it gave a median 0.8 of the measured value, and 0.65 to 1.1 for eight in ten. About a quarter of those were measured as diffusivities, which we multiplied by our own heat capacities. For 19 oxide and nitride films the median was 0.8 too, but that range was 0.5 to 1.6, and it predicted the changes between one laboratory's films no better than assuming none. In–Zn and In–Ga–Zn oxides read 0.45 to 0.75, and no oxide of Hf or Zr could be checked. Other temperatures are nearly unchecked, and the cold values can be much lower still, as Si₃N₄'s was at 100 K.", "cautions": ["Some of these results are doubtful; see the notes after them."], "at_300_k_w_per_m_k": 1.2, "along_x_y_and_z_at_300_k_w_per_m_k": [1.15, 1.26, 1.2], "by_temperature_w_per_m_k": {"100 K": 0.508, "150 K": 0.769, "200 K": 0.963, "250 K": 1.1, "300 K": 1.2, "400 K": 1.34, "500 K": 1.41, "600 K": 1.46}, "notes_on_the_results": {"cautions": ["In this cell, some interpolated modes away from Γ are imaginary, and are left out."]}}, "dielectric_response": {"method": "Perturbation theory in r²SCAN+rVV10 by our DFT code, on a shifted 2×2×2 mesh, with the ions' part from the harmonic modes at Γ. One soft mode can dominate that part in a cell.", "known_error": "These weren't themselves checked against measurements. In 356 oxide cells both constants were a median 2% above those of a method in VASP, whose static constant erred by about 25% against measured oxides. That one was 1.6 to 1.8 times too high for five of nine films with much La or Zr, and only 0.4 to 0.6 of the four highest measured constants, those of Nb₂O₅, SrTa₂O₆, LaLuO₃ and a bismuth borate.", "electronic_dielectric_constant": 2.59, "static_dielectric_constant": 12.3, "mean_born_charges_e": {"Al": 2.68, "Mg": 2.04, "O": -1.75, "Si": 3.06}}, "run_times": ["r²SCAN+rVV10 relaxation, perturbation theory with a field and Allen–Feldman sums in our DFT code (103 atoms): 410 s on 16 vCPUs (AMD EPYC)."]}